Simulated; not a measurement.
{"formula": "Sr2Rh4Sb3As", "space_group": "P-4m2", "property": "plasma frequency and Fermi velocity", "method": {"name": "r²SCAN", "program": "The DFT code and BoltzTraP2 26.3.1", "known_error": "In our tests on 28 metals, its plasma frequencies missed the measured ones by 13% in the median and were mostly too high, most of all in the magnets Fe and FeSn, at 1.7 and 2.6 times the measured."}, "notes": ["BoltzTraP2 interpolated the bands from 840 irreducible k-points. The sums over the Fermi surface are at 300 K, without spin–orbit coupling. The plasma frequency is Drude's, unscreened. All electrons are taken to have one mean free path λ, which isn't calculated. Correlations that make electrons heavier are left out.", "These are the figures of the magnetic order that is given, and can change much with that order."], "caution": "The crystal's structure or ground state is in some doubt; see the notes after the results.", "values": {"plasma_frequency_eV": 3.84, "rms_fermi_velocity_1e5_m_per_s": 4.88, "resistivity_times_mean_free_path_1e-16_ohm_m2": 17.1, "lowest_plasma_frequency_eV": 2.03, "highest_plasma_frequency_eV": 4.48, "resistivity_times_mean_free_path_along_best_axis_1e-16_ohm_m2": 12.5, "resistivity_times_mean_free_path_along_worst_axis_1e-16_ohm_m2": 65.5}, "structure": {"cell": {"a": 4.537, "c": 10.393}, "sites": [["Sr", "2g", 0, 0.5, 0.2577], ["Rh", "1a", 0, 0, 0], ["Rh", "1b", 0.5, 0.5, 0], ["Rh", "2g", 0, 0.5, 0.6147], ["Sb", "1c", 0.5, 0.5, 0.5], ["Sb", "2g", 0, 0.5, 0.8688], ["As", "1d", 0, 0, 0.5]], "relaxed_in": "r²SCAN", "starting_structure": "a calculated one from the Alexandria database"}, "ground_state": {"method": "r²SCAN", "program": "dft", "energy_above_hull_meV_per_atom": 23, "magnetic_order": "antiferromagnetic", "kind_of_order_is_decided_in_this_method": false}, "notes_on_the_results": {"notes": ["The plasma frequency is 4.48 eV in the ab plane and 2.03 along c, with a root mean square of 3.84. On their own k-mesh, these sums have 0.51 states per eV and atom at the Fermi level.", "The resistivity times λ is 12.5 × 10⁻¹⁶ Ω m² in the ab plane and 65.5 along c, with a harmonic mean of 17.1.", "The remaining notes are on the crystal's structure and ground state.", "The magnetic order is undecided, since the lowest states are too close to rank with confidence. DFT often gives a metal weak moments that the real one lacks, so this one's may not be real."]}, "run_times": {"this_property": ["r²SCAN single point with band energies, 12 runs (20 atoms, 256 k-points, spin-polarised): from 49 s (bands at 33 k-points) to 5.5 min (bands at 320 k-points) on 16 vCPUs (AMD EPYC), summing to 40 min.", "BoltzTraP2, band interpolation and Boltzmann transport, 5 runs (20 atoms, 28 bands): from 6 s (33 irreducible k-points) to 13 s (840 irreducible k-points) on 4 vCPUs (AMD EPYC), summing to 43 s.", "Together these used 11 vCPU-hours."]}}